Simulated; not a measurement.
{"material": "amorphous Nb₀.₆Si₀.₄O₁.₄N₀.₆ on GaN", "family": "amorphous insulators on GaN and silicon carbide", "design": {"channel": "GaN", "host": "Nb", "guest": "Si", "share": 0.4, "nitrogen": 0.3}, "what": "one periodic stack of amorphous Nb₀.₆Si₀.₄O₁.₄N₀.₆ and GaN(0001), with two interfaces", "formula": "Ga120Nb23H18N145O59Si15", "method": "Quenched from the melt with the learned potential PET-MAD, and partly relaxed in r²SCAN with the channel's inner planes held. The barriers use this stack's line-up, HSE06 edges for the channel, and dielectric-dependent PBE0 edges for the vibrating glass. The channel is two mirrored halves, whose backs are capped with hydrogen and face each other across a gap.", "check_against_measurements": {"summary": "Barriers for holes were compared with 18 photoemission values from three groups, mostly of simple oxides on GaN. A change of insulator within one group's values was 0.63 eV off, against 1.03 eV for predicting no change, but among the metal oxides alone it was hardly better than predicting no change. Barriers for electrons failed the same check (1.6 eV off, no better than no change), and oxynitrides, the interface's own dipole and the other properties are unchecked.", "properties": {"barrier for holes": {"bar": "missed, with an error in a change of 0.63 eV, where 0.5 was allowed and predicting no change gives 1.03", "least_change_taken_as_resolved": "0.65 eV"}}, "failed": {"barrier for electrons": "an error in a change of 1.63 eV, against a bar of 0.50 and 1.60 for predicting no change"}}, "known_limit": "Against 12 measured cases on GaN and SiC, ten of this method's conduction edges were within about 0.8 eV, as often high as low. MgO's was about 3 eV too low, and that of an oxide of Al and Ti 1.5 eV too high. So a change in the barrier for electrons between insulators was no better than predicting none.", "caveats": ["By our own rule, a cell is partly crystallised if its cations' strongest Bragg peak is over half a perfect crystal's. Glassy ones have 0.15 to 0.4 of it, and some lie between.", "The hybrid's gaps of these glasses can miss those of real films by about 2 eV either way. Silica's is 9.9 eV against a measured 8.9 (Afanas'ev and Stesmans, 2000), and MgO's barriers on GaN are 2.3 eV for holes and 0.1 for electrons, against a measured 1.2 and 2.8 (Supardan and colleagues, 2019)."], "quench_ps": 13.8, "partly_crystallised": false, "strongest_bragg_peak_of_the_cations": 0.231, "barriers_ev": {"electrons": 1.319, "holes": -0.567}, "r2scan_gap_at_one_k_point_ev": 1.014, "largest_force_left_ev_angstrom": 0.119, "structure_from_learned_potential": {"lattice_angstrom": [[9.567, 5.524, 0.0], [-9.567, 5.524, 0.0], [0.0, 0.0, 47.974]], "sites_fractional": [["Ga", 0.9996, 0.4974, 0.5802], ["Ga", 0.1673, 0.8291, 0.5844], ["Ga", 0.0059, 0.0003, 0.5847], ["Ga", 0.1711, 0.338, 0.5857], ["Ga", 0.3361, 0.6665, 0.5877], ["Ga", 0.3347, 0.1671, 0.5839], ["Ga", 0.5007, 0.4995, 0.5871], ["Ga", 0.6659, 0.8378, 0.5863], ["Ga", 0.5078, 0.0094, 0.5847], ["Ga", 0.6702, 0.3384, 0.5833], ["Ga", 0.8375, 0.6669, 0.5841], ["Ga", 0.8365, 0.1713, 0.581], ["N", 0.1722, 0.6662, 0.5714], ["N", 0.3349, 0.9986, 0.572], ["N", 0.1689, 0.1701, 0.572], ["N", 0.3378, 0.5029, 0.5721], ["N", 0.5009, 0.8372, 0.5728], ["N", 0.4995, 0.3349, 0.5713], ["N", 0.6682, 0.6706, 0.5739], ["N", 0.8358, 0.9988, 0.5728], ["N", 0.6708, 0.1729, 0.5697], ["N", 0.8337, 0.5019, 0.5694], ["N", 0.0024, 0.8331, 0.5711], ["N", 0.0058, 0.3326, 0.5694], ["Ga", 0.169, 0.6675, 0.5306], ["Ga", 0.3336, 0.9997, 0.5308], ["Ga", 0.1671, 0.1678, 0.5309], ["Ga", 0.334, 0.5007, 0.5314], ["Ga", 0.4995, 0.8333, 0.5314], ["Ga", 0.4997, 0.3341, 0.5307], ["Ga", 0.6662, 0.6668, 0.5316], ["Ga", 0.8334, 0.9986, 0.5308], ["Ga", 0.6665, 0.1675, 0.5296], ["Ga", 0.8326, 0.5001, 0.5295], ["Ga", 0.0003, 0.833, 0.5305], ["Ga", 0.0017, 0.3332, 0.5294], ["N", 0.0, 0.5, 0.5174], ["N", 0.1667, 0.8333, 0.5174], ["N", 0.0, 0.0, 0.5174], ["N", 0.1667, 0.3333, 0.5174], ["N", 0.3333, 0.6667, 0.5174], ["N", 0.3333, 0.1667, 0.5174], ["N", 0.5, 0.5, 0.5174], ["N", 0.6667, 0.8333, 0.5174], ["N", 0.5, 0.0, 0.5174], ["N", 0.6667, 0.3333, 0.5174], ["N", 0.8333, 0.6667, 0.5174], ["N", 0.8333, 0.1667, 0.5174], ["Ga", 0.0, 0.5, 0.4766], ["Ga", 0.1667, 0.8333, 0.4766], ["Ga", 0.0, 0.0, 0.4766], ["Ga", 0.1667, 0.3333, 0.4766], ["Ga", 0.3333, 0.6667, 0.4766], ["Ga", 0.3333, 0.1667, 0.4766], ["Ga", 0.5, 0.5, 0.4766], ["Ga", 0.6667, 0.8333, 0.4766], ["Ga", 0.5, 0.0, 0.4766], ["Ga", 0.6667, 0.3333, 0.4766], ["Ga", 0.8333, 0.6667, 0.4766], ["Ga", 0.8333, 0.1667, 0.4766], ["N", 0.1667, 0.6667, 0.4632], ["N", 0.3333, 1.0, 0.4632], ["N", 0.1667, 0.1667, 0.4632], ["N", 0.3333, 0.5, 0.4632], ["N", 0.5, 0.8333, 0.4632], ["N", 0.5, 0.3333, 0.4632], ["N", 0.6667, 0.6667, 0.4632], ["N", 0.8333, 1.0, 0.4632], ["N", 0.6667, 0.1667, 0.4632], ["N", 0.8333, 0.5, 0.4632], ["N", 0.0, 0.8333, 0.4632], ["N", 1.0, 0.3333, 0.4632], ["Ga", 0.1667, 0.6667, 0.4224], ["Ga", 0.3333, 1.0, 0.4224], ["Ga", 0.1667, 0.1667, 0.4224], ["Ga", 0.3333, 0.5, 0.4224], ["Ga", 0.5, 0.8333, 0.4224], ["Ga", 0.5, 0.3333, 0.4224], ["Ga", 0.6667, 0.6667, 0.4224], ["Ga", 0.8333, 1.0, 0.4224], ["Ga", 0.6667, 0.1667, 0.4224], ["Ga", 0.8333, 0.5, 0.4224], ["Ga", 0.0, 0.8333, 0.4224], ["Ga", 1.0, 0.3333, 0.4224], ["N", 0.0, 0.5, 0.4091], ["N", 0.1667, 0.8333, 0.4091], ["N", 0.0, 0.0, 0.4091], ["N", 0.1667, 0.3333, 0.4091], ["N", 0.3333, 0.6667, 0.4091], ["N", 0.3333, 0.1667, 0.4091], ["N", 0.5, 0.5, 0.4091], ["N", 0.6667, 0.8333, 0.4091], ["N", 0.5, 0.0, 0.4091], ["N", 0.6667, 0.3333, 0.4091], ["N", 0.8333, 0.6667, 0.4091], ["N", 0.8333, 0.1667, 0.4091], ["Ga", 0.0, 0.5, 0.3683], ["Ga", 0.1667, 0.8333, 0.3683], ["Ga", 0.0, 0.0, 0.3683], ["Ga", 0.1667, 0.3333, 0.3683], ["Ga", 0.3333, 0.6667, 0.3683], ["Ga", 0.3333, 0.1667, 0.3683], ["Ga", 0.5, 0.5, 0.3683], ["Ga", 0.6667, 0.8333, 0.3683], ["Ga", 0.5, 0.0, 0.3683], ["Ga", 0.6667, 0.3333, 0.3683], ["Ga", 0.8333, 0.6667, 0.3683], ["Ga", 0.8333, 0.1667, 0.3683], ["N", 0.1667, 0.6667, 0.355], ["N", 0.3333, 1.0, 0.355], ["N", 0.1667, 0.1667, 0.355], ["N", 0.3333, 0.5, 0.355], ["N", 0.5, 0.8333, 0.355], ["N", 0.5, 0.3333, 0.355], ["N", 0.6667, 0.6667, 0.355], ["N", 0.8333, 1.0, 0.355], ["N", 0.6667, 0.1667, 0.355], ["N", 0.8333, 0.5, 0.355], ["N", 0.0, 0.8333, 0.355], ["N", 1.0, 0.3333, 0.355], ["H", 0.3333, 1.0, 0.3337], ["H", 0.1667, 0.1667, 0.3337], ["H", 0.3333, 0.5, 0.3337], ["H", 0.5, 0.8333, 0.3337], ["H", 0.6667, 0.6667, 0.3337], ["H", 0.6667, 0.1667, 0.3337], ["H", 0.8333, 0.5, 0.3337], ["H", 0.0, 0.8333, 0.3337], ["H", 1.0, 0.3333, 0.3337], ["Ga", 0.0045, 0.5053, 0.0062], ["Ga", 0.1647, 0.8306, 0.0003], ["Ga", 0.9944, 0.9956, 0.0018], ["Ga", 0.1656, 0.3272, 0.0039], ["Ga", 0.3245, 0.6567, 0.0023], ["Ga", 0.3249, 0.1716, 0.9979], ["Ga", 0.5029, 0.5025, 0.002], ["Ga", 0.6684, 0.835, 0.995], ["Ga", 0.493, 0.9909, 0.9998], ["Ga", 0.6656, 0.3306, 0.0014], ["Ga", 0.8334, 0.6679, 0.9994], ["Ga", 0.8353, 0.1632, 0.999], ["N", 0.1669, 0.6704, 0.0164], ["N", 0.3304, 0.0044, 0.0114], ["N", 0.1588, 0.161, 0.015], ["N", 0.3313, 0.4938, 0.0139], ["N", 0.4977, 0.8252, 0.0124], ["N", 0.4965, 0.3301, 0.0133], ["N", 0.6692, 0.6718, 0.013], ["N", 0.8286, 0.9962, 0.0138], ["N", 0.6647, 0.1603, 0.0113], ["N", 0.834, 0.5, 0.0137], ["N", 0.0006, 0.8325, 0.0138], ["N", 0.0009, 0.3349, 0.013], ["Ga", 0.1677, 0.6686, 0.0562], ["Ga", 0.333, 0.0012, 0.0533], ["Ga", 0.166, 0.1649, 0.0553], ["Ga", 0.3339, 0.4997, 0.0551], ["Ga", 0.5017, 0.8326, 0.0535], ["Ga", 0.4988, 0.3323, 0.0541], ["Ga", 0.6681, 0.6694, 0.0537], ["Ga", 0.8317, 0.9982, 0.054], ["Ga", 0.6664, 0.1652, 0.0536], ["Ga", 0.8324, 0.5009, 0.0549], ["Ga", 0.0001, 0.833, 0.0543], ["Ga", 0.9993, 0.3321, 0.0551], ["N", 0.0, 0.5, 0.0675], ["N", 0.1667, 0.8333, 0.0675], ["N", 0.0, 0.0, 0.0675], ["N", 0.1667, 0.3333, 0.0675], ["N", 0.3333, 0.6667, 0.0675], ["N", 0.3333, 0.1667, 0.0675], ["N", 0.5, 0.5, 0.0675], ["N", 0.6667, 0.8333, 0.0675], ["N", 0.5, 0.0, 0.0675], ["N", 0.6667, 0.3333, 0.0675], ["N", 0.8333, 0.6667, 0.0675], ["N", 0.8333, 0.1667, 0.0675], ["Ga", 0.0, 0.5, 0.1083], ["Ga", 0.1667, 0.8333, 0.1083], ["Ga", 0.0, 0.0, 0.1083], ["Ga", 0.1667, 0.3333, 0.1083], ["Ga", 0.3333, 0.6667, 0.1083], ["Ga", 0.3333, 0.1667, 0.1083], ["Ga", 0.5, 0.5, 0.1083], ["Ga", 0.6667, 0.8333, 0.1083], ["Ga", 0.5, 0.0, 0.1083], ["Ga", 0.6667, 0.3333, 0.1083], ["Ga", 0.8333, 0.6667, 0.1083], ["Ga", 0.8333, 0.1667, 0.1083], ["N", 0.1667, 0.6667, 0.1216], ["N", 0.3333, 1.0, 0.1216], ["N", 0.1667, 0.1667, 0.1216], ["N", 0.3333, 0.5, 0.1216], ["N", 0.5, 0.8333, 0.1216], ["N", 0.5, 0.3333, 0.1216], ["N", 0.6667, 0.6667, 0.1216], ["N", 0.8333, 1.0, 0.1216], ["N", 0.6667, 0.1667, 0.1216], ["N", 0.8333, 0.5, 0.1216], ["N", 0.0, 0.8333, 0.1216], ["N", 1.0, 0.3333, 0.1216], ["Ga", 0.1667, 0.6667, 0.1624], ["Ga", 0.3333, 1.0, 0.1624], ["Ga", 0.1667, 0.1667, 0.1624], ["Ga", 0.3333, 0.5, 0.1624], ["Ga", 0.5, 0.8333, 0.1624], ["Ga", 0.5, 0.3333, 0.1624], ["Ga", 0.6667, 0.6667, 0.1624], ["Ga", 0.8333, 1.0, 0.1624], ["Ga", 0.6667, 0.1667, 0.1624], ["Ga", 0.8333, 0.5, 0.1624], ["Ga", 0.0, 0.8333, 0.1624], ["Ga", 1.0, 0.3333, 0.1624], ["N", 0.0, 0.5, 0.1758], ["N", 0.1667, 0.8333, 0.1758], ["N", 0.0, 0.0, 0.1758], ["N", 0.1667, 0.3333, 0.1758], ["N", 0.3333, 0.6667, 0.1758], ["N", 0.3333, 0.1667, 0.1758], ["N", 0.5, 0.5, 0.1758], ["N", 0.6667, 0.8333, 0.1758], ["N", 0.5, 0.0, 0.1758], ["N", 0.6667, 0.3333, 0.1758], ["N", 0.8333, 0.6667, 0.1758], ["N", 0.8333, 0.1667, 0.1758], ["Ga", 0.0, 0.5, 0.2165], ["Ga", 0.1667, 0.8333, 0.2165], ["Ga", 0.0, 0.0, 0.2165], ["Ga", 0.1667, 0.3333, 0.2165], ["Ga", 0.3333, 0.6667, 0.2165], ["Ga", 0.3333, 0.1667, 0.2165], ["Ga", 0.5, 0.5, 0.2165], ["Ga", 0.6667, 0.8333, 0.2165], ["Ga", 0.5, 0.0, 0.2165], ["Ga", 0.6667, 0.3333, 0.2165], ["Ga", 0.8333, 0.6667, 0.2165], ["Ga", 0.8333, 0.1667, 0.2165], ["N", 0.1667, 0.6667, 0.2299], ["N", 0.3333, 1.0, 0.2299], ["N", 0.1667, 0.1667, 0.2299], ["N", 0.3333, 0.5, 0.2299], ["N", 0.5, 0.8333, 0.2299], ["N", 0.5, 0.3333, 0.2299], ["N", 0.6667, 0.6667, 0.2299], ["N", 0.8333, 1.0, 0.2299], ["N", 0.6667, 0.1667, 0.2299], ["N", 0.8333, 0.5, 0.2299], ["N", 0.0, 0.8333, 0.2299], ["N", 1.0, 0.3333, 0.2299], ["H", 0.3333, 1.0, 0.2512], ["H", 0.1667, 0.1667, 0.2512], ["H", 0.3333, 0.5, 0.2512], ["H", 0.5, 0.8333, 0.2512], ["H", 0.6667, 0.6667, 0.2512], ["H", 0.6667, 0.1667, 0.2512], ["H", 0.8333, 0.5, 0.2512], ["H", 0.0, 0.8333, 0.2512], ["H", 1.0, 0.3333, 0.2512], ["Si", 0.8744, 0.0959, 0.699], ["N", 0.9315, 0.8683, 0.7587], ["O", 0.8978, 0.1671, 0.9636], ["O", 0.0142, 0.5033, 0.813], ["Si", 0.4099, 0.9369, 0.6869], ["O", 0.7793, 0.695, 0.8055], ["O", 0.5121, 0.9084, 0.6651], ["O", 0.227, 0.9466, 0.8712], ["O", 0.2712, 0.2232, 0.9647], ["O", 0.4166, 0.8692, 0.8614], ["O", 0.7103, 0.5108, 0.9077], ["Nb", 0.0192, 0.355, 0.6436], ["N", 0.1436, 0.7719, 0.7726], ["N", 0.1505, 0.1896, 0.8443], ["Si", 0.2809, 0.1891, 0.9312], ["N", 0.5232, 0.3669, 0.8589], ["Nb", 0.1161, 0.9191, 0.759], ["N", 0.9794, 0.4779, 0.6188], ["Nb", 0.0085, 0.6195, 0.644], ["N", 0.9395, 0.7644, 0.9085], ["O", 0.0717, 0.814, 0.6707], ["O", 0.3902, 0.3956, 0.7668], ["O", 0.9459, 0.9434, 0.8656], ["Nb", 0.1729, 0.9871, 0.6469], ["O", 0.9825, 0.4613, 0.762], ["Nb", 0.5762, 0.2898, 0.8885], ["O", 0.8427, 0.5103, 0.6655], ["O", 0.2711, 0.7335, 0.8196], ["O", 0.5614, 0.6745, 0.7721], ["O", 0.4345, 0.922, 0.9636], ["Nb", 0.5101, 0.1895, 0.6471], ["O", 0.8461, 0.1867, 0.6198], ["Nb", 0.1601, 0.6268, 0.7893], ["O", 0.1472, 0.805, 0.6234], ["O", 0.6798, 0.3622, 0.9639], ["Si", 0.128, 0.793, 0.7015], ["O", 0.1691, 0.9303, 0.7204], ["O", 0.2593, 0.3694, 0.6811], ["N", 0.0041, 0.645, 0.7149], ["Nb", 0.8772, 0.5058, 0.736], ["N", 0.5047, 0.6751, 0.6726], ["N", 0.8982, 0.1894, 0.6692], ["N", 0.7066, 0.1904, 0.7735], ["Nb", 0.6091, 0.4525, 0.9426], ["O", 0.0305, 0.147, 0.7108], ["O", 0.1893, 0.2206, 0.908], ["Si", 0.3468, 0.2405, 0.7552], ["N", 0.4603, 0.2994, 0.9246], ["O", 0.763, 0.9362, 0.6829], ["N", 0.1766, 0.3646, 0.6261], ["Nb", 0.3625, 0.5, 0.6488], ["O", 0.9474, 0.2287, 0.8717], ["Nb", 0.3189, 0.7601, 0.9451], ["O", 0.907, 0.0413, 0.9149], ["O", 0.4592, 0.5203, 0.8159], ["Si", 0.8004, 0.2172, 0.8622], ["O", 0.3366, 0.1397, 0.6228], ["Si", 0.6677, 0.7558, 0.6889], ["Si", 0.5002, 0.7767, 0.6463], ["Nb", 0.9065, 0.8056, 0.8346], ["O", 0.7387, 0.3338, 0.7168], ["O", 0.5878, 0.9089, 0.9065], ["O", 0.5604, 0.069, 0.6217], ["O", 0.9816, 0.9797, 0.9621], ["Si", 0.8694, 0.0266, 0.9471], ["O", 0.2901, 0.5641, 0.7793], ["Nb", 0.902, 0.3205, 0.795], ["O", 0.0457, 0.9926, 0.6223], ["O", 0.7345, 0.6774, 0.6711], ["N", 0.4746, 0.0774, 0.8953], ["N", 0.3623, 0.6638, 0.6273], ["Nb", 0.0422, 0.1289, 0.8793], ["O", 0.6855, 0.7429, 0.7215], ["Nb", 0.6104, 0.5041, 0.8321], ["O", 0.2673, 0.8089, 0.9113], ["Si", 0.4227, 0.5388, 0.7833], ["O", 0.1653, 0.1067, 0.6732], ["O", 0.5244, 0.5268, 0.9642], ["N", 0.5034, 0.4966, 0.6277], ["O", 0.4958, 0.0078, 0.7151], ["O", 0.9433, 0.9692, 0.8122], ["Nb", 0.0981, 0.1451, 0.8073], ["O", 0.2726, 0.7902, 0.6947], ["Nb", 0.6886, 0.5166, 0.6493], ["O", 0.6493, 0.3522, 0.6213], ["Nb", 0.2879, 0.8917, 0.8385], ["N", 0.0187, 0.2519, 0.7928], ["O", 0.2928, 0.232, 0.723], ["O", 0.2295, 0.5997, 0.968], ["Nb", 0.5556, 0.2027, 0.7932], ["N", 0.4837, 0.2023, 0.7563], ["Si", 0.6104, 0.8044, 0.9267], ["O", 0.1403, 0.7809, 0.9623], ["O", 0.5506, 0.3516, 0.669], ["Nb", 0.7441, 0.7132, 0.7591], ["Nb", 0.7205, 0.0706, 0.649], ["O", 0.0876, 0.5208, 0.6655], ["O", 0.7776, 0.1082, 0.7226], ["Nb", 0.0173, 0.836, 0.9414], ["Si", 0.1909, 0.2204, 0.6978], ["O", 0.4476, 0.6994, 0.936], ["O", 0.6687, 0.7168, 0.9096], ["N", 0.7607, 0.6565, 0.8591], ["N", 0.7577, 0.5567, 0.7535], ["N", 0.7459, 0.3065, 0.8815], ["O", 0.8045, 0.2536, 0.8291], ["N", 0.3626, 0.0336, 0.6675], ["O", 0.6474, 0.8733, 0.6274], ["N", 0.7055, 0.8866, 0.956], ["O", 0.6787, 0.0536, 0.8624], ["N", 0.2201, 0.0137, 0.9272], ["Si", 0.5429, 0.9784, 0.8821], ["Si", 0.7753, 0.6724, 0.8945], ["O", 0.077, 0.812, 0.83], ["O", 0.6544, 0.1745, 0.6678], ["O", 0.4077, 0.0485, 0.8176], ["O", 0.8467, 0.6399, 0.6224], ["Si", 0.2977, 0.969, 0.9021], ["Nb", 0.6419, 0.1653, 0.7348], ["N", 0.633, 0.3779, 0.8071], ["O", 0.8492, 0.6822, 0.9615], ["N", 0.2161, 0.1162, 0.7766]]}, "structure_after_r2scan": {"lattice_angstrom": [[9.567, 5.524, 0.0], [-9.567, 5.524, 0.0], [0.0, 0.0, 47.974]], "sites_fractional": [["Ga", 0.9985, 0.4973, 0.581], ["Ga", 0.166, 0.8283, 0.5848], ["Ga", 0.0053, 0.9999, 0.5852], ["Ga", 0.1703, 0.3386, 0.5861], ["Ga", 0.3357, 0.6664, 0.5881], ["Ga", 0.3334, 0.1667, 0.5841], ["Ga", 0.4996, 0.499, 0.5873], ["Ga", 0.6648, 0.8382, 0.5871], ["Ga", 0.5066, 0.0093, 0.5848], ["Ga", 0.6691, 0.3377, 0.5836], ["Ga", 0.8367, 0.6669, 0.5845], ["Ga", 0.836, 0.1717, 0.5817], ["N", 0.1713, 0.6656, 0.5715], ["N", 0.3335, 0.9982, 0.572], ["N", 0.1682, 0.1702, 0.5721], ["N", 0.3373, 0.5031, 0.5721], ["N", 0.5006, 0.8375, 0.5728], ["N", 0.4987, 0.3344, 0.5713], ["N", 0.6675, 0.671, 0.574], ["N", 0.835, 0.9992, 0.573], ["N", 0.6706, 0.1728, 0.5698], ["N", 0.8327, 0.5018, 0.5695], ["N", 0.0017, 0.8328, 0.5711], ["N", 0.0049, 0.333, 0.5697], ["Ga", 0.1688, 0.6673, 0.5309], ["Ga", 0.3334, 0.9995, 0.531], ["Ga", 0.167, 0.1679, 0.5311], ["Ga", 0.334, 0.5007, 0.5316], ["Ga", 0.4995, 0.8333, 0.5316], ["Ga", 0.4996, 0.3341, 0.5309], ["Ga", 0.6662, 0.6671, 0.5319], ["Ga", 0.8333, 0.9987, 0.5313], ["Ga", 0.6667, 0.1677, 0.5299], ["Ga", 0.8327, 0.5001, 0.5298], ["Ga", 0.0002, 0.833, 0.5307], ["Ga", 0.0016, 0.3333, 0.5298], ["N", 0.0, 0.5, 0.5174], ["N", 0.1667, 0.8333, 0.5174], ["N", 0.0, 0.0, 0.5174], ["N", 0.1667, 0.3333, 0.5174], ["N", 0.3333, 0.6667, 0.5174], ["N", 0.3333, 0.1667, 0.5174], ["N", 0.5, 0.5, 0.5174], ["N", 0.6667, 0.8333, 0.5174], ["N", 0.5, 0.0, 0.5174], ["N", 0.6667, 0.3333, 0.5174], ["N", 0.8333, 0.6667, 0.5174], ["N", 0.8333, 0.1667, 0.5174], ["Ga", 0.0, 0.5, 0.4766], ["Ga", 0.1667, 0.8333, 0.4766], ["Ga", 0.0, 0.0, 0.4766], ["Ga", 0.1667, 0.3333, 0.4766], ["Ga", 0.3333, 0.6667, 0.4766], ["Ga", 0.3333, 0.1667, 0.4766], ["Ga", 0.5, 0.5, 0.4766], ["Ga", 0.6667, 0.8333, 0.4766], ["Ga", 0.5, 0.0, 0.4766], ["Ga", 0.6667, 0.3333, 0.4766], ["Ga", 0.8333, 0.6667, 0.4766], ["Ga", 0.8333, 0.1667, 0.4766], ["N", 0.1667, 0.6667, 0.4632], ["N", 0.3333, 1.0, 0.4632], ["N", 0.1667, 0.1667, 0.4632], ["N", 0.3333, 0.5, 0.4632], ["N", 0.5, 0.8333, 0.4632], ["N", 0.5, 0.3333, 0.4632], ["N", 0.6667, 0.6667, 0.4632], ["N", 0.8333, 1.0, 0.4632], ["N", 0.6667, 0.1667, 0.4632], ["N", 0.8333, 0.5, 0.4632], ["N", 0.0, 0.8333, 0.4632], ["N", 1.0, 0.3333, 0.4632], ["Ga", 0.1667, 0.6667, 0.4224], ["Ga", 0.3333, 1.0, 0.4224], ["Ga", 0.1667, 0.1667, 0.4224], ["Ga", 0.3333, 0.5, 0.4224], ["Ga", 0.5, 0.8333, 0.4224], ["Ga", 0.5, 0.3333, 0.4224], ["Ga", 0.6667, 0.6667, 0.4224], ["Ga", 0.8333, 1.0, 0.4224], ["Ga", 0.6667, 0.1667, 0.4224], ["Ga", 0.8333, 0.5, 0.4224], ["Ga", 0.0, 0.8333, 0.4224], ["Ga", 1.0, 0.3333, 0.4224], ["N", 0.0, 0.5, 0.4091], ["N", 0.1667, 0.8333, 0.4091], ["N", 0.0, 0.0, 0.4091], ["N", 0.1667, 0.3333, 0.4091], ["N", 0.3333, 0.6667, 0.4091], ["N", 0.3333, 0.1667, 0.4091], ["N", 0.5, 0.5, 0.4091], ["N", 0.6667, 0.8333, 0.4091], ["N", 0.5, 0.0, 0.4091], ["N", 0.6667, 0.3333, 0.4091], ["N", 0.8333, 0.6667, 0.4091], ["N", 0.8333, 0.1667, 0.4091], ["Ga", 0.0, 0.5, 0.3683], ["Ga", 0.1667, 0.8333, 0.3683], ["Ga", 0.0, 0.0, 0.3683], ["Ga", 0.1667, 0.3333, 0.3683], ["Ga", 0.3333, 0.6667, 0.3683], ["Ga", 0.3333, 0.1667, 0.3683], ["Ga", 0.5, 0.5, 0.3683], ["Ga", 0.6667, 0.8333, 0.3683], ["Ga", 0.5, 0.0, 0.3683], ["Ga", 0.6667, 0.3333, 0.3683], ["Ga", 0.8333, 0.6667, 0.3683], ["Ga", 0.8333, 0.1667, 0.3683], ["N", 0.1667, 0.6667, 0.355], ["N", 0.3333, 1.0, 0.355], ["N", 0.1667, 0.1667, 0.355], ["N", 0.3333, 0.5, 0.355], ["N", 0.5, 0.8333, 0.355], ["N", 0.5, 0.3333, 0.355], ["N", 0.6667, 0.6667, 0.355], ["N", 0.8333, 1.0, 0.355], ["N", 0.6667, 0.1667, 0.355], ["N", 0.8333, 0.5, 0.355], ["N", 0.0, 0.8333, 0.355], ["N", 1.0, 0.3333, 0.355], ["H", 0.3333, 1.0, 0.3337], ["H", 0.1667, 0.1667, 0.3337], ["H", 0.3333, 0.5, 0.3337], ["H", 0.5, 0.8333, 0.3337], ["H", 0.6667, 0.6667, 0.3337], ["H", 0.6667, 0.1667, 0.3337], ["H", 0.8333, 0.5, 0.3337], ["H", 0.0, 0.8333, 0.3337], ["H", 1.0, 0.3333, 0.3337], ["Ga", 0.0138, 0.5088, 0.0025], ["Ga", 0.1632, 0.8314, 0.0], ["Ga", 0.993, 0.9954, 0.0021], ["Ga", 0.1686, 0.3241, 0.0], ["Ga", 0.3222, 0.6551, 0.0021], ["Ga", 0.3239, 0.1732, 0.9981], ["Ga", 0.5034, 0.5036, 0.0016], ["Ga", 0.667, 0.8346, 0.9951], ["Ga", 0.4909, 0.9893, 0.9991], ["Ga", 0.6678, 0.3326, 0.0006], ["Ga", 0.8337, 0.6672, 0.9989], ["Ga", 0.836, 0.1647, 0.9987], ["N", 0.1686, 0.674, 0.0167], ["N", 0.33, 0.0055, 0.0113], ["N", 0.1581, 0.1605, 0.0152], ["N", 0.3301, 0.4922, 0.0134], ["N", 0.4961, 0.8241, 0.0123], ["N", 0.4976, 0.3312, 0.0131], ["N", 0.6701, 0.672, 0.0132], ["N", 0.8274, 0.9968, 0.0139], ["N", 0.6636, 0.1602, 0.0111], ["N", 0.8396, 0.5007, 0.0128], ["N", 0.9994, 0.8323, 0.0139], ["N", 0.005, 0.3359, 0.0119], ["Ga", 0.167, 0.6683, 0.0559], ["Ga", 0.3326, 0.0012, 0.0531], ["Ga", 0.1657, 0.1656, 0.055], ["Ga", 0.3329, 0.4987, 0.0544], ["Ga", 0.5012, 0.8322, 0.0532], ["Ga", 0.499, 0.3325, 0.0538], ["Ga", 0.6683, 0.6694, 0.0535], ["Ga", 0.8315, 0.9984, 0.0539], ["Ga", 0.6662, 0.1652, 0.0531], ["Ga", 0.8343, 0.5012, 0.0539], ["Ga", 0.9999, 0.8328, 0.0541], ["Ga", 0.0007, 0.3331, 0.0538], ["N", 0.0, 0.5, 0.0675], ["N", 0.1667, 0.8333, 0.0675], ["N", 0.0, 0.0, 0.0675], ["N", 0.1667, 0.3333, 0.0675], ["N", 0.3333, 0.6667, 0.0675], ["N", 0.3333, 0.1667, 0.0675], ["N", 0.5, 0.5, 0.0675], ["N", 0.6667, 0.8333, 0.0675], ["N", 0.5, 0.0, 0.0675], ["N", 0.6667, 0.3333, 0.0675], ["N", 0.8333, 0.6667, 0.0675], ["N", 0.8333, 0.1667, 0.0675], ["Ga", 0.0, 0.5, 0.1083], ["Ga", 0.1667, 0.8333, 0.1083], ["Ga", 0.0, 0.0, 0.1083], ["Ga", 0.1667, 0.3333, 0.1083], ["Ga", 0.3333, 0.6667, 0.1083], ["Ga", 0.3333, 0.1667, 0.1083], ["Ga", 0.5, 0.5, 0.1083], ["Ga", 0.6667, 0.8333, 0.1083], ["Ga", 0.5, 0.0, 0.1083], ["Ga", 0.6667, 0.3333, 0.1083], ["Ga", 0.8333, 0.6667, 0.1083], ["Ga", 0.8333, 0.1667, 0.1083], ["N", 0.1667, 0.6667, 0.1216], ["N", 0.3333, 1.0, 0.1216], ["N", 0.1667, 0.1667, 0.1216], ["N", 0.3333, 0.5, 0.1216], ["N", 0.5, 0.8333, 0.1216], ["N", 0.5, 0.3333, 0.1216], ["N", 0.6667, 0.6667, 0.1216], ["N", 0.8333, 1.0, 0.1216], ["N", 0.6667, 0.1667, 0.1216], ["N", 0.8333, 0.5, 0.1216], ["N", 0.0, 0.8333, 0.1216], ["N", 1.0, 0.3333, 0.1216], ["Ga", 0.1667, 0.6667, 0.1624], ["Ga", 0.3333, 1.0, 0.1624], ["Ga", 0.1667, 0.1667, 0.1624], ["Ga", 0.3333, 0.5, 0.1624], ["Ga", 0.5, 0.8333, 0.1624], ["Ga", 0.5, 0.3333, 0.1624], ["Ga", 0.6667, 0.6667, 0.1624], ["Ga", 0.8333, 1.0, 0.1624], ["Ga", 0.6667, 0.1667, 0.1624], ["Ga", 0.8333, 0.5, 0.1624], ["Ga", 0.0, 0.8333, 0.1624], ["Ga", 1.0, 0.3333, 0.1624], ["N", 0.0, 0.5, 0.1758], ["N", 0.1667, 0.8333, 0.1758], ["N", 0.0, 0.0, 0.1758], ["N", 0.1667, 0.3333, 0.1758], ["N", 0.3333, 0.6667, 0.1758], ["N", 0.3333, 0.1667, 0.1758], ["N", 0.5, 0.5, 0.1758], ["N", 0.6667, 0.8333, 0.1758], ["N", 0.5, 0.0, 0.1758], ["N", 0.6667, 0.3333, 0.1758], ["N", 0.8333, 0.6667, 0.1758], ["N", 0.8333, 0.1667, 0.1758], ["Ga", 0.0, 0.5, 0.2165], ["Ga", 0.1667, 0.8333, 0.2165], ["Ga", 0.0, 0.0, 0.2165], ["Ga", 0.1667, 0.3333, 0.2165], ["Ga", 0.3333, 0.6667, 0.2165], ["Ga", 0.3333, 0.1667, 0.2165], ["Ga", 0.5, 0.5, 0.2165], ["Ga", 0.6667, 0.8333, 0.2165], ["Ga", 0.5, 0.0, 0.2165], ["Ga", 0.6667, 0.3333, 0.2165], ["Ga", 0.8333, 0.6667, 0.2165], ["Ga", 0.8333, 0.1667, 0.2165], ["N", 0.1667, 0.6667, 0.2299], ["N", 0.3333, 1.0, 0.2299], ["N", 0.1667, 0.1667, 0.2299], ["N", 0.3333, 0.5, 0.2299], ["N", 0.5, 0.8333, 0.2299], ["N", 0.5, 0.3333, 0.2299], ["N", 0.6667, 0.6667, 0.2299], ["N", 0.8333, 1.0, 0.2299], ["N", 0.6667, 0.1667, 0.2299], ["N", 0.8333, 0.5, 0.2299], ["N", 0.0, 0.8333, 0.2299], ["N", 1.0, 0.3333, 0.2299], ["H", 0.3333, 1.0, 0.2512], ["H", 0.1667, 0.1667, 0.2512], ["H", 0.3333, 0.5, 0.2512], ["H", 0.5, 0.8333, 0.2512], ["H", 0.6667, 0.6667, 0.2512], ["H", 0.6667, 0.1667, 0.2512], ["H", 0.8333, 0.5, 0.2512], ["H", 0.0, 0.8333, 0.2512], ["H", 1.0, 0.3333, 0.2512], ["Si", 0.8668, 0.0941, 0.6999], ["N", 0.9257, 0.8713, 0.7601], ["O", 0.8916, 0.1649, 0.9631], ["O", 0.9953, 0.5036, 0.8132], ["Si", 0.405, 0.9365, 0.6874], ["O", 0.7677, 0.6963, 0.805], ["O", 0.5079, 0.9081, 0.6654], ["O", 0.2142, 0.9443, 0.8719], ["O", 0.261, 0.2289, 0.9655], ["O", 0.4066, 0.8713, 0.8611], ["O", 0.7006, 0.5088, 0.9069], ["Nb", 0.0187, 0.3546, 0.6446], ["N", 0.136, 0.7656, 0.7717], ["N", 0.1408, 0.1807, 0.8443], ["Si", 0.2721, 0.1915, 0.9314], ["N", 0.5134, 0.3593, 0.859], ["Nb", 0.1083, 0.9172, 0.7593], ["N", 0.9766, 0.477, 0.6194], ["Nb", 0.0073, 0.6188, 0.6448], ["N", 0.9311, 0.7576, 0.9082], ["O", 0.0696, 0.8146, 0.6708], ["O", 0.3772, 0.3912, 0.7676], ["O", 0.9323, 0.9404, 0.8662], ["Nb", 0.1696, 0.9866, 0.6478], ["O", 0.9832, 0.4591, 0.7624], ["Nb", 0.5705, 0.2888, 0.8891], ["O", 0.8378, 0.5056, 0.6651], ["O", 0.2447, 0.7275, 0.8218], ["O", 0.5523, 0.6682, 0.7713], ["O", 0.4189, 0.9107, 0.9641], ["Nb", 0.5051, 0.1898, 0.6468], ["O", 0.8451, 0.1881, 0.6202], ["Nb", 0.1487, 0.6228, 0.7897], ["O", 0.1447, 0.8015, 0.6233], ["O", 0.6786, 0.3646, 0.9635], ["Si", 0.1212, 0.7894, 0.7021], ["O", 0.1576, 0.926, 0.7205], ["O", 0.2491, 0.3662, 0.6812], ["N", 0.9958, 0.6374, 0.713], ["Nb", 0.8778, 0.506, 0.7372], ["N", 0.5031, 0.6754, 0.6725], ["N", 0.8933, 0.1883, 0.6696], ["N", 0.7029, 0.1942, 0.7739], ["Nb", 0.6043, 0.4534, 0.9423], ["O", 0.0237, 0.1455, 0.7112], ["O", 0.1835, 0.2246, 0.9083], ["Si", 0.3378, 0.2374, 0.7562], ["N", 0.4526, 0.2976, 0.926], ["O", 0.7585, 0.9355, 0.6833], ["N", 0.174, 0.3648, 0.626], ["Nb", 0.3603, 0.4984, 0.6496], ["O", 0.9395, 0.2247, 0.8726], ["Nb", 0.3009, 0.7511, 0.9452], ["O", 0.9014, 0.03, 0.9156], ["O", 0.4523, 0.5173, 0.8161], ["Si", 0.7921, 0.2126, 0.863], ["O", 0.3341, 0.1405, 0.6227], ["Si", 0.6656, 0.7549, 0.6895], ["Si", 0.4965, 0.7769, 0.6466], ["Nb", 0.8939, 0.8129, 0.8336], ["O", 0.7352, 0.3372, 0.718], ["O", 0.5703, 0.8986, 0.9068], ["O", 0.5571, 0.0697, 0.6215], ["O", 0.9739, 0.9772, 0.9632], ["Si", 0.8618, 0.022, 0.9473], ["O", 0.285, 0.5668, 0.7807], ["Nb", 0.8954, 0.3206, 0.7962], ["O", 0.0431, 0.9902, 0.6223], ["O", 0.7333, 0.6795, 0.6705], ["N", 0.4655, 0.0754, 0.896], ["N", 0.3597, 0.6631, 0.6274], ["Nb", 0.0372, 0.127, 0.8788], ["O", 0.6845, 0.7398, 0.7217], ["Nb", 0.6018, 0.4998, 0.8326], ["O", 0.2567, 0.8078, 0.912], ["Si", 0.4144, 0.5363, 0.7839], ["O", 0.161, 0.1059, 0.6737], ["O", 0.5232, 0.5308, 0.9643], ["N", 0.4984, 0.4939, 0.6275], ["O", 0.4899, 0.0115, 0.7151], ["O", 0.9144, 0.9739, 0.8134], ["Nb", 0.0832, 0.1385, 0.8071], ["O", 0.2674, 0.7898, 0.695], ["Nb", 0.687, 0.5168, 0.6495], ["O", 0.6476, 0.3518, 0.6213], ["Nb", 0.2759, 0.8944, 0.8383], ["N", 0.0215, 0.2615, 0.7941], ["O", 0.2859, 0.23, 0.7235], ["O", 0.2061, 0.5882, 0.9693], ["Nb", 0.5511, 0.2049, 0.7939], ["N", 0.4771, 0.2029, 0.7568], ["Si", 0.5968, 0.7986, 0.9274], ["O", 0.1303, 0.7786, 0.9624], ["O", 0.5452, 0.3522, 0.6687], ["Nb", 0.7395, 0.7103, 0.7607], ["Nb", 0.7161, 0.072, 0.6495], ["O", 0.0888, 0.5211, 0.6657], ["O", 0.7708, 0.1094, 0.7229], ["Nb", 0.0078, 0.8354, 0.9406], ["Si", 0.1839, 0.2184, 0.6985], ["O", 0.4341, 0.6939, 0.9377], ["O", 0.6582, 0.7118, 0.9106], ["N", 0.7515, 0.6573, 0.8587], ["N", 0.7573, 0.5568, 0.7541], ["N", 0.7382, 0.3027, 0.8822], ["O", 0.7953, 0.2452, 0.8298], ["N", 0.3583, 0.0308, 0.6667], ["O", 0.6435, 0.8734, 0.6274], ["N", 0.6966, 0.8841, 0.9562], ["O", 0.6716, 0.049, 0.8641], ["N", 0.2115, 0.0151, 0.9278], ["Si", 0.5315, 0.9748, 0.8824], ["Si", 0.7658, 0.6713, 0.8939], ["O", 0.0724, 0.8385, 0.8274], ["O", 0.6488, 0.1745, 0.6679], ["O", 0.4032, 0.0498, 0.8176], ["O", 0.8447, 0.6412, 0.6225], ["Si", 0.2885, 0.9688, 0.9023], ["Nb", 0.6354, 0.1685, 0.7358], ["N", 0.6325, 0.3837, 0.8066], ["O", 0.8441, 0.6824, 0.9612], ["N", 0.2053, 0.1119, 0.777]]}, "definitions": "The barrier for holes is the channel's valence edge less the insulator's, and that for electrons is the insulator's conduction edge less the channel's. By our own rule, the glass's valence edge passes over one filled level for every 20 anions, which in oxides usually puts it 0.2 to 0.7 eV under the highest, and with nitrogen can put it further. Its conduction edge passes over up to as many empty levels that are spread over fewer than ten atoms.", "run_times": ["r²SCAN and HSE06 on the channel's crystal (4 atoms): 11 s on 16 vCPUs (Intel Xeon).", "melt, quench and vibrations of the glass with PET-MAD, 6 runs (105 atoms): 771 to 2,926 s each on 4 vCPUs (AMD EPYC, Intel Xeon).", "r²SCAN relaxation of the glass in the DFT code, 6 runs (105 atoms): 146 to 592 s each on 16 vCPUs (AMD EPYC, Intel Xeon).", "levels of the glass in the DFT code, once with HSE06 and twice with dielectric-dependent PBE0, 6 runs (105 atoms): 245 to 560 s each on 16 vCPUs (AMD EPYC, Intel Xeon).", "melt and quench of the insulator on the channel with PET-MAD, 10 runs (290 atoms): 777 to 7,486 s each on 16 vCPUs (AMD EPYC, Intel Xeon).", "r²SCAN relaxation of the stack in the DFT code, 10 runs (380 atoms): 376 to 1,000 s each on 16 vCPUs (AMD EPYC, Intel Xeon)."]}